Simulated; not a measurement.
{"material": "amorphous Al₀.₇Ti₀.₃O₁.₆₅ on 4H-SiC", "family": "amorphous insulators on GaN and silicon carbide", "design": {"channel": "4H-SiC", "host": "Al", "guest": "Ti", "share": 0.3, "nitrogen": 0}, "what": "one periodic stack of amorphous Al₀.₇Ti₀.₃O₁.₆₅ and 4H-SiC(0001), with two interfaces", "formula": "Al28Ti12C120H24O78Si120", "method": "Quenched from the melt with the learned potential PET-MAD, and partly relaxed in r²SCAN with the channel's inner planes held. The barriers use this stack's line-up, HSE06 edges for the channel, and dielectric-dependent PBE0 edges for the vibrating glass. The channel is two mirrored halves, whose backs are capped with hydrogen and face each other across a gap.", "check_against_measurements": {"summary": "Barriers for holes were compared with 18 photoemission values from three groups, mostly of simple oxides on GaN. A change of insulator within one group's values was 0.63 eV off, against 1.03 eV for predicting no change, but among the metal oxides alone it was hardly better than predicting no change. Barriers for electrons failed the same check (1.6 eV off, no better than no change), and oxynitrides, the interface's own dipole and the other properties are unchecked.", "properties": {"barrier for holes": {"bar": "missed, with an error in a change of 0.63 eV, where 0.5 was allowed and predicting no change gives 1.03", "least_change_taken_as_resolved": "0.65 eV"}}, "failed": {"barrier for electrons": "an error in a change of 1.63 eV, against a bar of 0.50 and 1.60 for predicting no change"}}, "known_limit": "Against 12 measured cases on GaN and SiC, ten of this method's conduction edges were within about 0.8 eV, as often high as low. MgO's was about 3 eV too low, and that of an oxide of Al and Ti 1.5 eV too high. So a change in the barrier for electrons between insulators was no better than predicting none.", "caveats": ["By our own rule, a cell is partly crystallised if its cations' strongest Bragg peak is over half a perfect crystal's. Glassy ones have 0.15 to 0.4 of it, and some lie between.", "The hybrid's gaps of these glasses can miss those of real films by about 2 eV either way. Silica's is 9.9 eV against a measured 8.9 (Afanas'ev and Stesmans, 2000), and MgO's barriers on GaN are 2.3 eV for holes and 0.1 for electrons, against a measured 1.2 and 2.8 (Supardan and colleagues, 2019)."], "why_null": "On GaN, this method put the conduction edge about 3 eV too low for MgO, and 1.5 eV too high for an oxide of Al and Ti, so it gives no barrier for electrons for insulators like those.", "against_photoemission": "This very pair wasn't compared. In the check's Al₂O₃ on 4H-SiC, the insulator's conduction edge over the channel's valence edge is 0.82 eV below one group's measured value, and the barrier for holes is 0.71 eV above one group's measured value. This design may miss by another amount.", "quench_ps": 14.4, "partly_crystallised": false, "strongest_bragg_peak_of_the_cations": 0.208, "barriers_ev": {"electrons": null, "holes": 3.043}, "r2scan_gap_at_one_k_point_ev": 1.294, "largest_force_left_ev_angstrom": 0.06, "structure_from_learned_potential": {"lattice_angstrom": [[9.228, 5.328, 0.0], [-9.228, 5.328, 0.0], [0.0, 0.0, 43.987]], "sites_fractional": [["Si", 0.0002, 0.4995, 0.622], ["Si", 0.1675, 0.8357, 0.624], ["Si", 0.0001, 0.0017, 0.6208], ["Si", 0.1681, 0.3399, 0.6239], ["Si", 0.3381, 0.6692, 0.6228], ["Si", 0.3277, 0.1642, 0.6231], ["Si", 0.5026, 0.4987, 0.624], ["Si", 0.668, 0.8361, 0.6232], ["Si", 0.4929, 0.9958, 0.6249], ["Si", 0.6689, 0.3327, 0.6226], ["Si", 0.8355, 0.6691, 0.6252], ["Si", 0.8349, 0.1679, 0.6215], ["C", 0.1688, 0.6687, 0.6097], ["C", 0.3315, 0.0002, 0.6085], ["C", 0.1659, 0.1712, 0.6086], ["C", 0.3375, 0.5023, 0.6092], ["C", 0.5012, 0.8352, 0.6089], ["C", 0.5, 0.3309, 0.6097], ["C", 0.6681, 0.6674, 0.61], ["C", 0.8337, 0.0013, 0.6078], ["C", 0.664, 0.1641, 0.6097], ["C", 0.833, 0.5017, 0.6089], ["C", 0.0009, 0.8335, 0.6091], ["C", 0.0011, 0.3343, 0.6077], ["Si", 0.1672, 0.6674, 0.5662], ["Si", 0.333, 0.9999, 0.566], ["Si", 0.1665, 0.1678, 0.5658], ["Si", 0.3343, 0.5006, 0.5661], ["Si", 0.5001, 0.8337, 0.566], ["Si", 0.5, 0.3327, 0.5661], ["Si", 0.6669, 0.6667, 0.5665], ["Si", 0.8333, 0.0002, 0.5653], ["Si", 0.6655, 0.1659, 0.5661], ["Si", 0.8329, 0.5005, 0.566], ["Si", 0.0001, 0.8328, 0.566], ["Si", 0.0005, 0.3333, 0.5654], ["C", 0.1667, 0.5, 0.5516], ["C", 0.3333, 0.8333, 0.5516], ["C", 0.1667, 1.0, 0.5516], ["C", 0.3333, 0.3333, 0.5516], ["C", 0.5, 0.6667, 0.5516], ["C", 0.5, 0.1667, 0.5516], ["C", 0.6667, 0.5, 0.5516], ["C", 0.8333, 0.8333, 0.5516], ["C", 0.6667, 1.0, 0.5516], ["C", 0.8333, 0.3333, 0.5516], ["C", 0.0, 0.6667, 0.5516], ["C", 0.0, 0.1667, 0.5516], ["Si", 0.1667, 0.5, 0.5085], ["Si", 0.3333, 0.8333, 0.5085], ["Si", 0.1667, 1.0, 0.5085], ["Si", 0.3333, 0.3333, 0.5085], ["Si", 0.5, 0.6667, 0.5085], ["Si", 0.5, 0.1667, 0.5085], ["Si", 0.6667, 0.5, 0.5085], ["Si", 0.8333, 0.8333, 0.5085], ["Si", 0.6667, 1.0, 0.5085], ["Si", 0.8333, 0.3333, 0.5085], ["Si", 0.0, 0.6667, 0.5085], ["Si", 0.0, 0.1667, 0.5085], ["C", 0.1667, 0.6667, 0.4942], ["C", 0.3333, 0.0, 0.4942], ["C", 0.1667, 0.1667, 0.4942], ["C", 0.3333, 0.5, 0.4942], ["C", 0.5, 0.8333, 0.4942], ["C", 0.5, 0.3333, 0.4942], ["C", 0.6667, 0.6667, 0.4942], ["C", 0.8333, 0.0, 0.4942], ["C", 0.6667, 0.1667, 0.4942], ["C", 0.8333, 0.5, 0.4942], ["C", 0.0, 0.8333, 0.4942], ["C", 0.0, 0.3333, 0.4942], ["Si", 0.1667, 0.6667, 0.4513], ["Si", 0.3333, 0.0, 0.4513], ["Si", 0.1667, 0.1667, 0.4513], ["Si", 0.3333, 0.5, 0.4513], ["Si", 0.5, 0.8333, 0.4513], ["Si", 0.5, 0.3333, 0.4513], ["Si", 0.6667, 0.6667, 0.4513], ["Si", 0.8333, 0.0, 0.4513], ["Si", 0.6667, 0.1667, 0.4513], ["Si", 0.8333, 0.5, 0.4513], ["Si", 0.0, 0.8333, 0.4513], ["Si", 0.0, 0.3333, 0.4513], ["C", 1.0, 0.5, 0.4371], ["C", 0.1667, 0.8333, 0.4371], ["C", 0.0, 0.0, 0.4371], ["C", 0.1667, 0.3333, 0.4371], ["C", 0.3333, 0.6667, 0.4371], ["C", 0.3333, 0.1667, 0.4371], ["C", 0.5, 0.5, 0.4371], ["C", 0.6667, 0.8333, 0.4371], ["C", 0.5, 1.0, 0.4371], ["C", 0.6667, 0.3333, 0.4371], ["C", 0.8333, 0.6667, 0.4371], ["C", 0.8333, 0.1667, 0.4371], ["Si", 1.0, 0.5, 0.394], ["Si", 0.1667, 0.8333, 0.394], ["Si", 0.0, 0.0, 0.394], ["Si", 0.1667, 0.3333, 0.394], ["Si", 0.3333, 0.6667, 0.394], ["Si", 0.3333, 0.1667, 0.394], ["Si", 0.5, 0.5, 0.394], ["Si", 0.6667, 0.8333, 0.394], ["Si", 0.5, 1.0, 0.394], ["Si", 0.6667, 0.3333, 0.394], ["Si", 0.8333, 0.6667, 0.394], ["Si", 0.8333, 0.1667, 0.394], ["C", 0.1667, 0.6667, 0.3797], ["C", 0.3333, 0.0, 0.3797], ["C", 0.1667, 0.1667, 0.3797], ["C", 0.3333, 0.5, 0.3797], ["C", 0.5, 0.8333, 0.3797], ["C", 0.5, 0.3333, 0.3797], ["C", 0.6667, 0.6667, 0.3797], ["C", 0.8333, 0.0, 0.3797], ["C", 0.6667, 0.1667, 0.3797], ["C", 0.8333, 0.5, 0.3797], ["C", 0.0, 0.8333, 0.3797], ["C", 0.0, 0.3333, 0.3797], ["H", 0.1667, 0.6667, 0.3554], ["H", 0.3333, 0.0, 0.3554], ["H", 0.1667, 0.1667, 0.3554], ["H", 0.3333, 0.5, 0.3554], ["H", 0.5, 0.8333, 0.3554], ["H", 0.5, 0.3333, 0.3554], ["H", 0.6667, 0.6667, 0.3554], ["H", 0.8333, 0.0, 0.3554], ["H", 0.6667, 0.1667, 0.3554], ["H", 0.8333, 0.5, 0.3554], ["H", 0.0, 0.8333, 0.3554], ["H", 0.0, 0.3333, 0.3554], ["Si", 0.0022, 0.508, 0.0022], ["Si", 0.1688, 0.8397, 0.9998], ["Si", 0.9984, 0.9957, 0.997], ["Si", 0.1656, 0.3351, 0.0012], ["Si", 0.3283, 0.6663, 1.0], ["Si", 0.3308, 0.17, 0.998], ["Si", 0.4968, 0.5028, 0.9982], ["Si", 0.6602, 0.8316, 0.0005], ["Si", 0.497, 0.9989, 0.9995], ["Si", 0.6714, 0.3378, 0.997], ["Si", 0.8326, 0.6681, 0.0007], ["Si", 0.8301, 0.1672, 0.9987], ["C", 0.168, 0.6728, 0.0153], ["C", 0.3332, 0.0058, 0.0142], ["C", 0.1625, 0.1652, 0.0133], ["C", 0.3325, 0.502, 0.0145], ["C", 0.4953, 0.832, 0.0149], ["C", 0.5008, 0.3361, 0.0115], ["C", 0.6643, 0.666, 0.0139], ["C", 0.8327, 0.0, 0.0123], ["C", 0.6649, 0.1685, 0.013], ["C", 0.8322, 0.5016, 0.0147], ["C", 0.9995, 0.8342, 0.0141], ["C", 0.9978, 0.3353, 0.0138], ["Si", 0.1674, 0.6684, 0.0577], ["Si", 0.3334, 0.0015, 0.0569], ["Si", 0.1657, 0.1656, 0.0566], ["Si", 0.3338, 0.5007, 0.0573], ["Si", 0.4989, 0.8329, 0.0573], ["Si", 0.5003, 0.3336, 0.056], ["Si", 0.6658, 0.666, 0.057], ["Si", 0.8337, 0.0002, 0.0563], ["Si", 0.6662, 0.1672, 0.0564], ["Si", 0.8326, 0.4999, 0.0574], ["Si", 0.0002, 0.8338, 0.057], ["Si", 0.9992, 0.3332, 0.0571], ["C", 0.1667, 0.5, 0.0714], ["C", 0.3333, 0.8333, 0.0714], ["C", 0.1667, 1.0, 0.0714], ["C", 0.3333, 0.3333, 0.0714], ["C", 0.5, 0.6667, 0.0714], ["C", 0.5, 0.1667, 0.0714], ["C", 0.6667, 0.5, 0.0714], ["C", 0.8333, 0.8333, 0.0714], ["C", 0.6667, 1.0, 0.0714], ["C", 0.8333, 0.3333, 0.0714], ["C", 0.0, 0.6667, 0.0714], ["C", 0.0, 0.1667, 0.0714], ["Si", 0.1667, 0.5, 0.1145], ["Si", 0.3333, 0.8333, 0.1145], ["Si", 0.1667, 1.0, 0.1145], ["Si", 0.3333, 0.3333, 0.1145], ["Si", 0.5, 0.6667, 0.1145], ["Si", 0.5, 0.1667, 0.1145], ["Si", 0.6667, 0.5, 0.1145], ["Si", 0.8333, 0.8333, 0.1145], ["Si", 0.6667, 1.0, 0.1145], ["Si", 0.8333, 0.3333, 0.1145], ["Si", 0.0, 0.6667, 0.1145], ["Si", 0.0, 0.1667, 0.1145], ["C", 0.1667, 0.6667, 0.1288], ["C", 0.3333, 0.0, 0.1288], ["C", 0.1667, 0.1667, 0.1288], ["C", 0.3333, 0.5, 0.1288], ["C", 0.5, 0.8333, 0.1288], ["C", 0.5, 0.3333, 0.1288], ["C", 0.6667, 0.6667, 0.1288], ["C", 0.8333, 0.0, 0.1288], ["C", 0.6667, 0.1667, 0.1288], ["C", 0.8333, 0.5, 0.1288], ["C", 0.0, 0.8333, 0.1288], ["C", 0.0, 0.3333, 0.1288], ["Si", 0.1667, 0.6667, 0.1717], ["Si", 0.3333, 0.0, 0.1717], ["Si", 0.1667, 0.1667, 0.1717], ["Si", 0.3333, 0.5, 0.1717], ["Si", 0.5, 0.8333, 0.1717], ["Si", 0.5, 0.3333, 0.1717], ["Si", 0.6667, 0.6667, 0.1717], ["Si", 0.8333, 0.0, 0.1717], ["Si", 0.6667, 0.1667, 0.1717], ["Si", 0.8333, 0.5, 0.1717], ["Si", 0.0, 0.8333, 0.1717], ["Si", 0.0, 0.3333, 0.1717], ["C", 1.0, 0.5, 0.1859], ["C", 0.1667, 0.8333, 0.1859], ["C", 0.0, 0.0, 0.1859], ["C", 0.1667, 0.3333, 0.1859], ["C", 0.3333, 0.6667, 0.1859], ["C", 0.3333, 0.1667, 0.1859], ["C", 0.5, 0.5, 0.1859], ["C", 0.6667, 0.8333, 0.1859], ["C", 0.5, 1.0, 0.1859], ["C", 0.6667, 0.3333, 0.1859], ["C", 0.8333, 0.6667, 0.1859], ["C", 0.8333, 0.1667, 0.1859], ["Si", 1.0, 0.5, 0.229], ["Si", 0.1667, 0.8333, 0.229], ["Si", 0.0, 0.0, 0.229], ["Si", 0.1667, 0.3333, 0.229], ["Si", 0.3333, 0.6667, 0.229], ["Si", 0.3333, 0.1667, 0.229], ["Si", 0.5, 0.5, 0.229], ["Si", 0.6667, 0.8333, 0.229], ["Si", 0.5, 1.0, 0.229], ["Si", 0.6667, 0.3333, 0.229], ["Si", 0.8333, 0.6667, 0.229], ["Si", 0.8333, 0.1667, 0.229], ["C", 0.1667, 0.6667, 0.2433], ["C", 0.3333, 0.0, 0.2433], ["C", 0.1667, 0.1667, 0.2433], ["C", 0.3333, 0.5, 0.2433], ["C", 0.5, 0.8333, 0.2433], ["C", 0.5, 0.3333, 0.2433], ["C", 0.6667, 0.6667, 0.2433], ["C", 0.8333, 0.0, 0.2433], ["C", 0.6667, 0.1667, 0.2433], ["C", 0.8333, 0.5, 0.2433], ["C", 0.0, 0.8333, 0.2433], ["C", 0.0, 0.3333, 0.2433], ["H", 0.1667, 0.6667, 0.2676], ["H", 0.3333, 0.0, 0.2676], ["H", 0.1667, 0.1667, 0.2676], ["H", 0.3333, 0.5, 0.2676], ["H", 0.5, 0.8333, 0.2676], ["H", 0.5, 0.3333, 0.2676], ["H", 0.6667, 0.6667, 0.2676], ["H", 0.8333, 0.0, 0.2676], ["H", 0.6667, 0.1667, 0.2676], ["H", 0.8333, 0.5, 0.2676], ["H", 0.0, 0.8333, 0.2676], ["H", 0.0, 0.3333, 0.2676], ["O", 0.1912, 0.6309, 0.7043], ["O", 0.1845, 0.7741, 0.8607], ["Al", 0.4157, 0.2132, 0.7773], ["O", 0.8628, 0.3565, 0.8125], ["Ti", 0.8206, 0.2162, 0.9222], ["O", 0.4334, 0.551, 0.7821], ["O", 0.4599, 0.958, 0.8634], ["Al", 0.1902, 0.7635, 0.8203], ["O", 0.6832, 0.3352, 0.6619], ["O", 0.2101, 0.2006, 0.9107], ["Ti", 0.5577, 0.7107, 0.9296], ["O", 0.5081, 0.4829, 0.6611], ["O", 0.438, 0.524, 0.9046], ["O", 0.2396, 0.9794, 0.7129], ["Al", 0.3306, 0.7771, 0.8833], ["O", 0.1317, 0.2938, 0.7979], ["O", 0.4105, 0.704, 0.8572], ["O", 0.8908, 0.4055, 0.7141], ["O", 0.0555, 0.8966, 0.9089], ["Al", 0.9599, 0.0393, 0.7345], ["Al", 0.7534, 0.4422, 0.8007], ["O", 0.6179, 0.7941, 0.8149], ["O", 0.6402, 0.3287, 0.8326], ["Ti", 0.4772, 0.0966, 0.8902], ["Al", 0.9104, 0.7791, 0.8174], ["O", 0.0994, 0.1346, 0.8499], ["Al", 0.7505, 0.9642, 0.7967], ["O", 0.922, 0.1414, 0.9053], ["O", 0.0714, 0.0061, 0.7611], ["Al", 0.5825, 0.4033, 0.6834], ["O", 0.6841, 0.1946, 0.8895], ["O", 0.8364, 0.6626, 0.9632], ["O", 0.0837, 0.8253, 0.7995], ["O", 0.2063, 0.4126, 0.8553], ["Al", 0.2957, 0.2702, 0.7155], ["O", 0.0118, 0.5342, 0.9651], ["O", 0.1865, 0.8575, 0.9625], ["Al", 0.4417, 0.0798, 0.7205], ["O", 0.9954, 0.9975, 0.6586], ["O", 0.3804, 0.0457, 0.7614], ["Al", 0.8351, 0.9805, 0.6798], ["O", 0.8412, 0.6712, 0.6622], ["O", 0.6392, 0.8133, 0.9642], ["O", 0.2139, 0.7538, 0.758], ["Al", 0.1286, 0.5296, 0.935], ["O", 0.3753, 0.8513, 0.8062], ["Al", 0.8904, 0.7909, 0.9307], ["O", 0.1746, 0.3508, 0.9642], ["O", 0.3422, 0.6746, 0.6609], ["Ti", 0.2727, 0.425, 0.7642], ["O", 0.8381, 0.1727, 0.6591], ["Ti", 0.071, 0.5806, 0.7381], ["Ti", 0.7555, 0.229, 0.8446], ["Al", 0.3873, 0.5335, 0.8666], ["O", 0.6424, 0.181, 0.7296], ["O", 0.4267, 0.2175, 0.8752], ["O", 0.1765, 0.3667, 0.6605], ["Ti", 0.1088, 0.1134, 0.8119], ["O", 0.8708, 0.501, 0.7653], ["O", 0.4844, 0.9779, 0.9634], ["Al", 0.8531, 0.7023, 0.7016], ["O", 0.9968, 0.727, 0.7272], ["O", 0.4898, 0.4876, 0.8403], ["O", 0.3029, 0.1519, 0.6597], ["Al", 0.3368, 0.8392, 0.9422], ["O", 0.9307, 0.408, 0.9197], ["O", 0.5965, 0.9394, 0.767], ["O", 0.465, 0.812, 0.9144], ["O", 0.8953, 0.6325, 0.9117], ["Al", 0.3257, 0.8208, 0.6842], ["O", 0.8694, 0.8722, 0.7095], ["Al", 0.8526, 0.3321, 0.6771], ["O", 0.7452, 0.6154, 0.803], ["Ti", 0.0671, 0.3982, 0.8252], ["O", 0.685, 0.8556, 0.6597], ["O", 0.9077, 0.9451, 0.8103], ["O", 0.1347, 0.5774, 0.8156], ["O", 0.8335, 0.0806, 0.7113], ["O", 0.3056, 0.6612, 0.9622], ["Al", 0.5764, 0.6142, 0.8096], ["O", 0.4641, 0.9733, 0.6614], ["Al", 0.1851, 0.0157, 0.9366], ["O", 0.3074, 0.4432, 0.7166], ["Al", 0.1553, 0.0147, 0.6807], ["O", 0.1959, 0.6949, 0.9138], ["O", 0.6884, 0.0504, 0.8256], ["Al", 0.7177, 0.0691, 0.7408], ["O", 0.9895, 0.4818, 0.6584], ["Ti", 0.1332, 0.8816, 0.7508], ["O", 0.6021, 0.3407, 0.7735], ["O", 0.1732, 0.8481, 0.662], ["Al", 0.5105, 0.8681, 0.8334], ["Al", 0.029, 0.7489, 0.8841], ["O", 0.7286, 0.7702, 0.9137], ["O", 0.8612, 0.0776, 0.7654], ["Al", 0.4685, 0.3085, 0.8413], ["Ti", 0.0932, 0.2473, 0.8863], ["O", 0.1181, 0.1339, 0.7074], ["O", 0.9382, 0.2812, 0.8574], ["O", 0.312, 0.175, 0.9605], ["O", 0.1283, 0.4668, 0.7554], ["Ti", 0.7346, 0.3907, 0.7381], ["O", 0.7034, 0.3604, 0.96], ["O", 0.3135, 0.2734, 0.756], ["O", 0.0058, 0.972, 0.9595], ["O", 0.7069, 0.52, 0.7121], ["O", 0.1753, 0.4156, 0.9126], ["Al", 0.4079, 0.8832, 0.7649], ["Al", 0.8553, 0.5128, 0.9423], ["O", 0.3373, 0.991, 0.9174], ["O", 0.3347, 0.1956, 0.813], ["O", 0.8239, 0.1684, 0.9616], ["O", 0.4318, 0.9047, 0.719], ["Ti", 0.3086, 0.3688, 0.9345], ["Al", 0.2475, 0.5141, 0.6858], ["O", 0.9212, 0.7292, 0.853], ["O", 0.479, 0.505, 0.9604], ["O", 0.4599, 0.2603, 0.7083]]}, "structure_after_r2scan": {"lattice_angstrom": [[9.228, 5.328, 0.0], [-9.228, 5.328, 0.0], [0.0, 0.0, 43.987]], "sites_fractional": [["Si", 0.0003, 0.4984, 0.622], ["Si", 0.1674, 0.8332, 0.6237], ["Si", 0.9994, 0.9991, 0.621], ["Si", 0.1671, 0.3371, 0.6238], ["Si", 0.3378, 0.6665, 0.6226], ["Si", 0.3274, 0.1623, 0.6233], ["Si", 0.5022, 0.4966, 0.6243], ["Si", 0.6673, 0.8334, 0.6234], ["Si", 0.4932, 0.9943, 0.6249], ["Si", 0.6688, 0.3309, 0.6224], ["Si", 0.835, 0.6662, 0.6249], ["Si", 0.8346, 0.1667, 0.6219], ["C", 0.169, 0.6669, 0.6096], ["C", 0.3316, 0.9989, 0.6087], ["C", 0.1653, 0.1687, 0.6088], ["C", 0.3371, 0.4999, 0.6094], ["C", 0.5011, 0.8333, 0.609], ["C", 0.4995, 0.3291, 0.6099], ["C", 0.6674, 0.6653, 0.6101], ["C", 0.8334, 0.9996, 0.6083], ["C", 0.6637, 0.1624, 0.6097], ["C", 0.833, 0.5, 0.6088], ["C", 0.0006, 0.8315, 0.6091], ["C", 0.0009, 0.3329, 0.6078], ["Si", 0.1672, 0.6671, 0.5661], ["Si", 0.333, 0.9997, 0.566], ["Si", 0.1663, 0.1674, 0.5658], ["Si", 0.3344, 0.5001, 0.5661], ["Si", 0.5002, 0.8334, 0.566], ["Si", 0.4999, 0.3323, 0.5662], ["Si", 0.6667, 0.6662, 0.5665], ["Si", 0.8334, 0.0001, 0.5655], ["Si", 0.6654, 0.1654, 0.5661], ["Si", 0.8329, 0.5002, 0.5659], ["Si", 0.0001, 0.8325, 0.5659], ["Si", 0.0004, 0.333, 0.5655], ["C", 0.1667, 0.5, 0.5516], ["C", 0.3333, 0.8333, 0.5516], ["C", 0.1667, 1.0, 0.5516], ["C", 0.3333, 0.3333, 0.5516], ["C", 0.5, 0.6667, 0.5516], ["C", 0.5, 0.1667, 0.5516], ["C", 0.6667, 0.5, 0.5516], ["C", 0.8333, 0.8333, 0.5516], ["C", 0.6667, 1.0, 0.5516], ["C", 0.8333, 0.3333, 0.5516], ["C", 0.0, 0.6667, 0.5516], ["C", 0.0, 0.1667, 0.5516], ["Si", 0.1667, 0.5, 0.5085], ["Si", 0.3333, 0.8333, 0.5085], ["Si", 0.1667, 1.0, 0.5085], ["Si", 0.3333, 0.3333, 0.5085], ["Si", 0.5, 0.6667, 0.5085], ["Si", 0.5, 0.1667, 0.5085], ["Si", 0.6667, 0.5, 0.5085], ["Si", 0.8333, 0.8333, 0.5085], ["Si", 0.6667, 1.0, 0.5085], ["Si", 0.8333, 0.3333, 0.5085], ["Si", 0.0, 0.6667, 0.5085], ["Si", 0.0, 0.1667, 0.5085], ["C", 0.1667, 0.6667, 0.4942], ["C", 0.3333, 0.0, 0.4942], ["C", 0.1667, 0.1667, 0.4942], ["C", 0.3333, 0.5, 0.4942], ["C", 0.5, 0.8333, 0.4942], ["C", 0.5, 0.3333, 0.4942], ["C", 0.6667, 0.6667, 0.4942], ["C", 0.8333, 0.0, 0.4942], ["C", 0.6667, 0.1667, 0.4942], ["C", 0.8333, 0.5, 0.4942], ["C", 0.0, 0.8333, 0.4942], ["C", 0.0, 0.3333, 0.4942], ["Si", 0.1667, 0.6667, 0.4513], ["Si", 0.3333, 0.0, 0.4513], ["Si", 0.1667, 0.1667, 0.4513], ["Si", 0.3333, 0.5, 0.4513], ["Si", 0.5, 0.8333, 0.4513], ["Si", 0.5, 0.3333, 0.4513], ["Si", 0.6667, 0.6667, 0.4513], ["Si", 0.8333, 0.0, 0.4513], ["Si", 0.6667, 0.1667, 0.4513], ["Si", 0.8333, 0.5, 0.4513], ["Si", 0.0, 0.8333, 0.4513], ["Si", 0.0, 0.3333, 0.4513], ["C", 1.0, 0.5, 0.4371], ["C", 0.1667, 0.8333, 0.4371], ["C", 0.0, 0.0, 0.4371], ["C", 0.1667, 0.3333, 0.4371], ["C", 0.3333, 0.6667, 0.4371], ["C", 0.3333, 0.1667, 0.4371], ["C", 0.5, 0.5, 0.4371], ["C", 0.6667, 0.8333, 0.4371], ["C", 0.5, 1.0, 0.4371], ["C", 0.6667, 0.3333, 0.4371], ["C", 0.8333, 0.6667, 0.4371], ["C", 0.8333, 0.1667, 0.4371], ["Si", 1.0, 0.5, 0.394], ["Si", 0.1667, 0.8333, 0.394], ["Si", 0.0, 0.0, 0.394], ["Si", 0.1667, 0.3333, 0.394], ["Si", 0.3333, 0.6667, 0.394], ["Si", 0.3333, 0.1667, 0.394], ["Si", 0.5, 0.5, 0.394], ["Si", 0.6667, 0.8333, 0.394], ["Si", 0.5, 1.0, 0.394], ["Si", 0.6667, 0.3333, 0.394], ["Si", 0.8333, 0.6667, 0.394], ["Si", 0.8333, 0.1667, 0.394], ["C", 0.1667, 0.6667, 0.3797], ["C", 0.3333, 0.0, 0.3797], ["C", 0.1667, 0.1667, 0.3797], ["C", 0.3333, 0.5, 0.3797], ["C", 0.5, 0.8333, 0.3797], ["C", 0.5, 0.3333, 0.3797], ["C", 0.6667, 0.6667, 0.3797], ["C", 0.8333, 0.0, 0.3797], ["C", 0.6667, 0.1667, 0.3797], ["C", 0.8333, 0.5, 0.3797], ["C", 0.0, 0.8333, 0.3797], ["C", 0.0, 0.3333, 0.3797], ["H", 0.1667, 0.6667, 0.3554], ["H", 0.3333, 0.0, 0.3554], ["H", 0.1667, 0.1667, 0.3554], ["H", 0.3333, 0.5, 0.3554], ["H", 0.5, 0.8333, 0.3554], ["H", 0.5, 0.3333, 0.3554], ["H", 0.6667, 0.6667, 0.3554], ["H", 0.8333, 0.0, 0.3554], ["H", 0.6667, 0.1667, 0.3554], ["H", 0.8333, 0.5, 0.3554], ["H", 0.0, 0.8333, 0.3554], ["H", 0.0, 0.3333, 0.3554], ["Si", 0.0029, 0.5063, 0.0024], ["Si", 0.1699, 0.8379, 0.0002], ["Si", 0.9992, 0.9939, 0.9972], ["Si", 0.1665, 0.3347, 0.0013], ["Si", 0.3293, 0.6653, 0.0006], ["Si", 0.3316, 0.1687, 0.9984], ["Si", 0.4976, 0.5017, 0.9988], ["Si", 0.6606, 0.8302, 0.0008], ["Si", 0.4982, 0.9978, 0.9997], ["Si", 0.6718, 0.3367, 0.9974], ["Si", 0.834, 0.6668, 0.001], ["Si", 0.8306, 0.1658, 0.9993], ["C", 0.1683, 0.6711, 0.0154], ["C", 0.3344, 0.0047, 0.0142], ["C", 0.1633, 0.1647, 0.0132], ["C", 0.3331, 0.5009, 0.0147], ["C", 0.4966, 0.8315, 0.0151], ["C", 0.5013, 0.335, 0.0116], ["C", 0.6656, 0.6652, 0.014], ["C", 0.8332, 0.9985, 0.0123], ["C", 0.6655, 0.1674, 0.0131], ["C", 0.8332, 0.5005, 0.0149], ["C", 0.0006, 0.833, 0.0142], ["C", 0.9986, 0.3342, 0.0138], ["Si", 0.1673, 0.6681, 0.0578], ["Si", 0.3336, 0.0013, 0.0569], ["Si", 0.1656, 0.1654, 0.0566], ["Si", 0.3339, 0.5006, 0.0574], ["Si", 0.4989, 0.8327, 0.0574], ["Si", 0.5004, 0.3333, 0.0561], ["Si", 0.666, 0.6658, 0.0571], ["Si", 0.8337, 0.9997, 0.0564], ["Si", 0.6661, 0.1669, 0.0565], ["Si", 0.8329, 0.4997, 0.0574], ["Si", 0.0004, 0.8335, 0.0571], ["Si", 0.9994, 0.333, 0.0572], ["C", 0.1667, 0.5, 0.0714], ["C", 0.3333, 0.8333, 0.0714], ["C", 0.1667, 1.0, 0.0714], ["C", 0.3333, 0.3333, 0.0714], ["C", 0.5, 0.6667, 0.0714], ["C", 0.5, 0.1667, 0.0714], ["C", 0.6667, 0.5, 0.0714], ["C", 0.8333, 0.8333, 0.0714], ["C", 0.6667, 1.0, 0.0714], ["C", 0.8333, 0.3333, 0.0714], ["C", 0.0, 0.6667, 0.0714], ["C", 0.0, 0.1667, 0.0714], ["Si", 0.1667, 0.5, 0.1145], ["Si", 0.3333, 0.8333, 0.1145], ["Si", 0.1667, 1.0, 0.1145], ["Si", 0.3333, 0.3333, 0.1145], ["Si", 0.5, 0.6667, 0.1145], ["Si", 0.5, 0.1667, 0.1145], ["Si", 0.6667, 0.5, 0.1145], ["Si", 0.8333, 0.8333, 0.1145], ["Si", 0.6667, 1.0, 0.1145], ["Si", 0.8333, 0.3333, 0.1145], ["Si", 0.0, 0.6667, 0.1145], ["Si", 0.0, 0.1667, 0.1145], ["C", 0.1667, 0.6667, 0.1288], ["C", 0.3333, 0.0, 0.1288], ["C", 0.1667, 0.1667, 0.1288], ["C", 0.3333, 0.5, 0.1288], ["C", 0.5, 0.8333, 0.1288], ["C", 0.5, 0.3333, 0.1288], ["C", 0.6667, 0.6667, 0.1288], ["C", 0.8333, 0.0, 0.1288], ["C", 0.6667, 0.1667, 0.1288], ["C", 0.8333, 0.5, 0.1288], ["C", 0.0, 0.8333, 0.1288], ["C", 0.0, 0.3333, 0.1288], ["Si", 0.1667, 0.6667, 0.1717], ["Si", 0.3333, 0.0, 0.1717], ["Si", 0.1667, 0.1667, 0.1717], ["Si", 0.3333, 0.5, 0.1717], ["Si", 0.5, 0.8333, 0.1717], ["Si", 0.5, 0.3333, 0.1717], ["Si", 0.6667, 0.6667, 0.1717], ["Si", 0.8333, 0.0, 0.1717], ["Si", 0.6667, 0.1667, 0.1717], ["Si", 0.8333, 0.5, 0.1717], ["Si", 0.0, 0.8333, 0.1717], ["Si", 0.0, 0.3333, 0.1717], ["C", 1.0, 0.5, 0.1859], ["C", 0.1667, 0.8333, 0.1859], ["C", 0.0, 0.0, 0.1859], ["C", 0.1667, 0.3333, 0.1859], ["C", 0.3333, 0.6667, 0.1859], ["C", 0.3333, 0.1667, 0.1859], ["C", 0.5, 0.5, 0.1859], ["C", 0.6667, 0.8333, 0.1859], ["C", 0.5, 1.0, 0.1859], ["C", 0.6667, 0.3333, 0.1859], ["C", 0.8333, 0.6667, 0.1859], ["C", 0.8333, 0.1667, 0.1859], ["Si", 1.0, 0.5, 0.229], ["Si", 0.1667, 0.8333, 0.229], ["Si", 0.0, 0.0, 0.229], ["Si", 0.1667, 0.3333, 0.229], ["Si", 0.3333, 0.6667, 0.229], ["Si", 0.3333, 0.1667, 0.229], ["Si", 0.5, 0.5, 0.229], ["Si", 0.6667, 0.8333, 0.229], ["Si", 0.5, 1.0, 0.229], ["Si", 0.6667, 0.3333, 0.229], ["Si", 0.8333, 0.6667, 0.229], ["Si", 0.8333, 0.1667, 0.229], ["C", 0.1667, 0.6667, 0.2433], ["C", 0.3333, 0.0, 0.2433], ["C", 0.1667, 0.1667, 0.2433], ["C", 0.3333, 0.5, 0.2433], ["C", 0.5, 0.8333, 0.2433], ["C", 0.5, 0.3333, 0.2433], ["C", 0.6667, 0.6667, 0.2433], ["C", 0.8333, 0.0, 0.2433], ["C", 0.6667, 0.1667, 0.2433], ["C", 0.8333, 0.5, 0.2433], ["C", 0.0, 0.8333, 0.2433], ["C", 0.0, 0.3333, 0.2433], ["H", 0.1667, 0.6667, 0.2676], ["H", 0.3333, 0.0, 0.2676], ["H", 0.1667, 0.1667, 0.2676], ["H", 0.3333, 0.5, 0.2676], ["H", 0.5, 0.8333, 0.2676], ["H", 0.5, 0.3333, 0.2676], ["H", 0.6667, 0.6667, 0.2676], ["H", 0.8333, 0.0, 0.2676], ["H", 0.6667, 0.1667, 0.2676], ["H", 0.8333, 0.5, 0.2676], ["H", 0.0, 0.8333, 0.2676], ["H", 0.0, 0.3333, 0.2676], ["O", 0.1939, 0.619, 0.7047], ["O", 0.188, 0.7678, 0.8609], ["Al", 0.4161, 0.2014, 0.7768], ["O", 0.8665, 0.3471, 0.813], ["Ti", 0.8218, 0.2079, 0.9225], ["O", 0.4354, 0.5352, 0.782], ["O", 0.4628, 0.948, 0.8633], ["Al", 0.1928, 0.7534, 0.8206], ["O", 0.6838, 0.3337, 0.6617], ["O", 0.2136, 0.1955, 0.9107], ["Ti", 0.5608, 0.7048, 0.93], ["O", 0.5065, 0.4792, 0.6616], ["O", 0.4411, 0.5155, 0.9048], ["O", 0.2412, 0.9721, 0.7128], ["Al", 0.3329, 0.7686, 0.8836], ["O", 0.135, 0.281, 0.7981], ["O", 0.4126, 0.694, 0.8576], ["O", 0.8916, 0.3958, 0.714], ["O", 0.0597, 0.8905, 0.9092], ["Al", 0.9616, 0.0273, 0.7344], ["Al", 0.755, 0.429, 0.8007], ["O", 0.6189, 0.7814, 0.8146], ["O", 0.6422, 0.3163, 0.8326], ["Ti", 0.4785, 0.0871, 0.8898], ["Al", 0.9129, 0.7686, 0.8175], ["O", 0.1032, 0.124, 0.8499], ["Al", 0.7524, 0.9517, 0.7966], ["O", 0.9267, 0.1357, 0.9064], ["O", 0.0706, 0.9903, 0.761], ["Al", 0.5827, 0.3989, 0.6832], ["O", 0.6861, 0.1832, 0.8892], ["O", 0.8394, 0.6597, 0.9635], ["O", 0.0863, 0.8142, 0.7997], ["O", 0.2098, 0.4009, 0.8552], ["Al", 0.2967, 0.2597, 0.7147], ["O", 0.0127, 0.5294, 0.9651], ["O", 0.1896, 0.8549, 0.9626], ["Al", 0.4438, 0.0695, 0.7197], ["O", 0.9946, 0.99, 0.659], ["O", 0.3817, 0.0341, 0.7611], ["Al", 0.8335, 0.9598, 0.6804], ["O", 0.8401, 0.6653, 0.662], ["O", 0.6379, 0.8092, 0.9644], ["O", 0.215, 0.7419, 0.7582], ["Al", 0.1303, 0.5225, 0.9354], ["O", 0.3773, 0.8405, 0.8062], ["Al", 0.8949, 0.7866, 0.9311], ["O", 0.1769, 0.3522, 0.964], ["O", 0.3431, 0.6697, 0.6609], ["Ti", 0.2737, 0.4117, 0.764], ["O", 0.8378, 0.1747, 0.6593], ["Ti", 0.0734, 0.5683, 0.7378], ["Ti", 0.758, 0.217, 0.8446], ["Al", 0.39, 0.5235, 0.8667], ["O", 0.6437, 0.1687, 0.7299], ["O", 0.4283, 0.2089, 0.8752], ["O", 0.1754, 0.3606, 0.6606], ["Ti", 0.1125, 0.1011, 0.8121], ["O", 0.8701, 0.4853, 0.7652], ["O", 0.4863, 0.9761, 0.9636], ["Al", 0.8571, 0.6894, 0.7013], ["O", 0.9999, 0.7139, 0.7271], ["O", 0.4923, 0.4773, 0.8404], ["O", 0.302, 0.1482, 0.6601], ["Al", 0.3405, 0.8339, 0.9426], ["O", 0.9311, 0.399, 0.9199], ["O", 0.5971, 0.9263, 0.7666], ["O", 0.467, 0.8055, 0.9147], ["O", 0.8979, 0.6263, 0.912], ["Al", 0.3281, 0.8148, 0.6834], ["O", 0.8709, 0.8572, 0.71], ["Al", 0.8543, 0.333, 0.6761], ["O", 0.7482, 0.6035, 0.8033], ["Ti", 0.07, 0.3863, 0.8252], ["O", 0.6814, 0.8477, 0.66], ["O", 0.9092, 0.9339, 0.8104], ["O", 0.1383, 0.5671, 0.8167], ["O", 0.8324, 0.0637, 0.711], ["O", 0.307, 0.6594, 0.9628], ["Al", 0.5791, 0.6021, 0.8094], ["O", 0.4643, 0.9703, 0.6616], ["Al", 0.188, 0.0091, 0.9373], ["O", 0.3085, 0.4324, 0.7164], ["Al", 0.156, 0.0058, 0.6802], ["O", 0.1974, 0.6874, 0.9139], ["O", 0.6912, 0.0383, 0.8255], ["Al", 0.7186, 0.0554, 0.7404], ["O", 0.9907, 0.4845, 0.6585], ["Ti", 0.1365, 0.8707, 0.7504], ["O", 0.6024, 0.3295, 0.7735], ["O", 0.1729, 0.8429, 0.6621], ["Al", 0.5123, 0.8563, 0.8333], ["Al", 0.0324, 0.7421, 0.8845], ["O", 0.7319, 0.7651, 0.9143], ["O", 0.862, 0.0642, 0.7651], ["Al", 0.4715, 0.2985, 0.8411], ["Ti", 0.0974, 0.2405, 0.8867], ["O", 0.1182, 0.1229, 0.7079], ["O", 0.9405, 0.2681, 0.8572], ["O", 0.3137, 0.1726, 0.9605], ["O", 0.1297, 0.4551, 0.7563], ["Ti", 0.7341, 0.3783, 0.7379], ["O", 0.703, 0.3586, 0.9604], ["O", 0.3131, 0.2596, 0.7554], ["O", 0.0082, 0.968, 0.9598], ["O", 0.7088, 0.5112, 0.7123], ["O", 0.1782, 0.4103, 0.9122], ["Al", 0.4093, 0.8722, 0.7648], ["Al", 0.856, 0.5073, 0.9427], ["O", 0.3405, 0.984, 0.9173], ["O", 0.3385, 0.1849, 0.8128], ["O", 0.8254, 0.1655, 0.9621], ["O", 0.4303, 0.8931, 0.7187], ["Ti", 0.3117, 0.3645, 0.9352], ["Al", 0.2529, 0.5068, 0.6855], ["O", 0.9254, 0.7227, 0.8533], ["O", 0.4799, 0.5036, 0.9608], ["O", 0.4639, 0.2527, 0.7084]]}, "definitions": "The barrier for holes is the channel's valence edge less the insulator's, and that for electrons is the insulator's conduction edge less the channel's. By our own rule, the glass's valence edge passes over one filled level for every 20 anions, which in oxides usually puts it 0.2 to 0.7 eV under the highest, and with nitrogen can put it further. Its conduction edge passes over up to as many empty levels that are spread over fewer than ten atoms.", "run_times": ["r²SCAN and HSE06 on the channel's crystal (8 atoms): 8 s on 16 vCPUs (Intel Xeon).", "melt, quench and vibrations of the glass with PET-MAD, 6 runs (114 atoms): 2,612 to 3,048 s each on 4 vCPUs (AMD EPYC).", "r²SCAN relaxation of the glass in the DFT code, 6 runs (114 atoms): 104 to 600 s each on 16 vCPUs (AMD EPYC, Intel Xeon).", "levels of the glass in the DFT code, once with HSE06 and twice with dielectric-dependent PBE0, 6 runs (114 atoms): 201 to 953 s each on 16 vCPUs (AMD EPYC).", "melt and quench of the insulator on the channel with PET-MAD, 10 runs (286 atoms): 925 to 2,164 s each on 16 vCPUs (AMD EPYC, Intel Xeon).", "r²SCAN relaxation of the stack in the DFT code, 10 runs (382 atoms): 219 to 510 s each on 16 vCPUs (Intel Xeon)."]}